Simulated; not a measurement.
{"formula": "SnSe", "space_group": "Cmcm", "property": "quasiparticle band gap", "method": {"name": "G₀W₀ from HSE06, without phonons or spin–orbit coupling, but for the values that name the coupling", "program": "dft", "known_error": "In our tests on six crystals whose gaps in r²SCAN are too narrow to start from, G₀W₀ from HSE06 without spin–orbit coupling was 0.1 to 0.5 eV wider than the measured gap."}, "notes": ["For the gap with spin–orbit coupling, each band edge is moved as the coupling moves it in r²SCAN.", "The DFT code gives the quasiparticle levels, and our own scripts extrapolate them in plane waves and k-points and interpolate them onto a denser mesh of k-points.", "Coordinates of k are in the reciprocal axes of the conventional cell.", "The remaining notes are on the crystal's structure and ground state.", "A real form can lie above another if it is made at high pressure or temperature. DFT can also misrank two forms, as r²SCAN puts rutile above anatase, and hcp Co above bcc."], "caution": "The crystal's structure or ground state is in some doubt; see the notes after the results.", "values": {"band_gap_eV": 0.72, "gap_type": "indirect", "valence_top_at": "near k = (0, 1, 0.33)", "conduction_bottom_at": "zone-boundary point k = (0, 1, 0)", "least_direct_gap_eV": 0.94, "least_direct_gap_at": "near k = (0, 1, 0.33)", "numerical_error_eV": 0.09, "quasiparticle_weight_at_valence_top": 0.79, "quasiparticle_weight_at_conduction_bottom": 0.79, "gap_between_the_same_states_in_HSE06_eV": 0.48, "gap_between_the_same_states_with_bare_exchange_eV": 4.0, "band_gap_with_spin_orbit_eV": 0.69, "least_direct_gap_with_spin_orbit_eV": 0.89}, "measured": ["Measured on SnSe (orthorhombic GeS type, Pnma): band gap 0.9 eV.", "Measured on SnSe (Pnma): band gap 0.86 eV (300 K, indirect).", "Measured on SnSe (Pnma): band gap 0.9 eV (indirect).", "Measured on SnSe (orthorhombic (GeS-type, Pnma)): smallest direct gap 1.07 eV (single crystal, 20 K, photoreflectance).", "Measured on SnSe (orthorhombic, Pnma): smallest direct gap 1.2 eV (300 K)."], "structure": {"cell": {"a": 4.249, "b": 11.787, "c": 4.224}, "sites": [["Sn", "4c", 0, 0.1252, 0.25], ["Se", "4c", 0, 0.3547, 0.25]], "relaxed_in": "r²SCAN+rVV10", "starting_structure": "a calculated one from the Materials Project"}, "ground_state": {"method": "r²SCAN+rVV10", "program": "dft", "energy_above_hull_meV_per_atom": 20, "band_gap_eV": 0.29, "band_gap_with_spin_orbit_eV": 0.26, "magnetic_order": "none"}, "notes_on_the_results": {"notes": ["On 162 k-points, with the screening and the empty bands cut off at 100 eV, G₀W₀'s gap is an unconverged 0.47 eV. Extrapolating the mesh, from 75 and 162 points, changes that by +0.03 eV. Extrapolating the basis, by runs with harder PAW files and cutoffs of up to 260 eV on a coarser mesh, and by a remainder that is fitted to higher cutoffs in small cells, changes it by +0.21 eV. An edge lies between the mesh's points, where the correction is interpolated. The numerical error is about ±0.09 eV, mostly from the basis.", "The remaining notes are on the crystal's structure and ground state.", "The crystal lies 20 meV per atom above another structure of this formula, one from the Materials Project in space group Pnma."]}, "run_times": {"this_property": ["G₀W₀@HSE06 quasiparticle energies with their ground state, 2 runs (4 atoms, 270 bands, 100 eV screening cutoff): 12 s (2×2×2 k-mesh) and 60 s (75 k-points) on 4 vCPUs (AMD EPYC).", "G₀W₀@HSE06 quasiparticle energies with their ground state, 4 runs (4 atoms): from 11 s (2×2×2 k-mesh, 296 bands, 105 eV screening cutoff) to 44 s (162 k-points, 270 bands, 100 eV screening cutoff) on 16 vCPUs (AMD EPYC), summing to 93 s.", "r²SCAN+rVV10 single point with band energies, 2 runs (4 atoms, 216 k-points): 9 s (bands at 3 k-points) and 10 s (bands at 52 k-points) on 4 vCPUs (AMD EPYC).", "r²SCAN single point, 2 runs (4 atoms): 4 s (120 k-points) and 7 s (420 k-points) on 4 vCPUs (AMD EPYC).", "r²SCAN single point with band energies, 4 runs (4 atoms, 216 k-points): from 6 s (bands at 24 k-points) to 12 s (bands at 203 k-points) on 4 vCPUs (AMD EPYC), summing to 34 s.", "r²SCAN+SOC single point with band energies (4 atoms, 160 k-points, with a search for the band edges over many further k-points): 7 s on 16 vCPUs (AMD EPYC).", "Together these used 36 vCPU-minutes."]}}